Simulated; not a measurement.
{"formula": "MgZnTeSe", "space_group": "R3m", "property": "point defect", "of": {"defect": "Te vacancy"}, "method": {"name": "HSE06 supercell at one k-point, with the atoms held where r²SCAN+rVV10 left them after a search in PBEsol, and corrected for its size", "program": "VASP 6.6.1, with our DFT code for the band gap and the permittivities, and pydefect 0.10.1 for the correction", "known_error": "Seven anion vacancies' levels were 0.5 eV from measured ones on average."}, "notes": ["Charges from +2 to −4 were calculated, in a supercell of 48 atoms whose images lie 11.3 Å apart. There, at one mean-value k-point, away from Γ, VASP relaxed 21 defect structures with PBEsol, and then, with r²SCAN+rVV10, the best at each charge that the defect held. A relaxation stops, often at its first step in the second functional, once it is predicted to gain under 4 meV more in the first or 8 meV in the second, and that gain is counted. One that runs out of steps may have up to 50 meV left. The size correction (after Kumagai and Oba) uses a static permittivity of 8.4.", "Only the nearest neighbours are listed, so longer bonds may be left out.", "The remaining notes are on the crystal's structure and ground state.", "The gap in r²SCAN+rVV10 is typically 20 to 30% too narrow, by our tests.", "With spin–orbit coupling a gap in r²SCAN+rVV10 is usually too narrow, so it needn't be nearer the real one than the gap without."], "caution": "Some of these results are doubtful; see the notes after them.", "structure": {"cell": {"a": 4.263, "c": 20.817}, "sites": [["Mg", "3a", 0, 0, 0], ["Zn", "3a", 0, 0, 0.4881], ["Te", "3a", 0, 0, 0.8654], ["Se", "3a", 0, 0, 0.37]], "relaxed_in": "r²SCAN+rVV10", "starting_structure": "a calculated one, made by putting other elements into a structure from the Materials Project or the Crystallography Open Database and relaxing it with the learned potential PET-OMat"}, "values": {"host_band_gap_eV": 2.54, "stable_charges": [2, 0, -2], "further_charges_may_be_stable": true, "transition_levels": [{"charges": "+2/0", "above_valence_band_eV": 1.2, "below_conduction_band_eV": 1.34}, {"charges": "0/-2", "above_valence_band_eV": 2.05, "below_conduction_band_eV": 0.48}]}, "ground_state": {"method": "r²SCAN+rVV10", "program": "our DFT code", "energy_above_hull_meV_per_atom": 38, "magnetic_order": "none"}, "notes_on_the_results": {"notes": ["VASP then ran HSE06 on five of the defect's structures and on the perfect cell, with the atoms held. Those are the states that were stable in r²SCAN or might become so, and the hybrid hasn't tested any other charge. The valence-band top is the perfect cell's highest level, moved by r²SCAN's step from its k-point to the true top, and the gap of 2.5 eV is HSE06's by our DFT code. These values leave out spin–orbit coupling, which narrows the ground state's gap by 0.25 eV.", "As the Fermi level rises through the gap, the defect's charge goes from +2 to 0, then −2. (+2/0) lies 1.20 eV above the valence-band top and 1.34 eV below the conduction-band bottom. It takes more than one electron at once (negative U), and there the charge +1 lies 0.48 eV higher. (0/−2) lies 2.05 eV above the valence-band top and 0.48 eV below the conduction-band bottom. It takes more than one electron at once, but there the charge −1 lies 0.02 eV higher, so near that a negative U isn't shown.", "Counting from the valence-band top, the study from r²SCAN+rVV10's energies, in the same gap, has (+2/0) at 1.08 eV; (0/−1) at 1.93 eV; (−1/−2) at 1.95 eV.", "At a charge of +2, its 3 nearest Zn (at first 2.63 Å away) move about 0.6 Å outwards, and its nearest Mg (at first 2.80 Å away) moves about 0.7 Å outwards. At a charge of 0, one Zn atom nearby moves 1.0 Å towards the site, and then has 1 Zn at 2.50 Å, 1 Se at 2.59 Å and 1 Te at 2.77 Å, while 2 other Zn atoms move 0.5 to 0.8 Å. At a charge of −2, one Zn atom nearby moves 1.3 Å towards the site, and then has 1 Mg at 2.78 Å, 2 Te at 2.79 to 2.98 Å, 1 Zn at 3.01 Å and 1 Se at 3.26 Å, while one other Zn atom moves 1.2 Å towards the site.", "HSE06 often makes so wide a gap too narrow, by a few tenths of an eV or, in the widest, by over 2 eV, so levels may lie further from one edge or both than is given, and one just inside the true gap may be missed."]}, "run_times": {"this_property": ["Our DFT code, r²SCAN single point, 2 runs (4 atoms): 8 s (108 k-points) and 24 s (392 k-points) on 4 vCPUs.", "Our DFT code, r²SCAN single point with band energies, 2 runs (4 atoms, 108 k-points): 4 s (bands at 3 k-points) and 12 s (bands at 68 k-points) on 4 vCPUs (Intel Xeon).", "Our DFT code, HSE06 single point (4 atoms, 108 k-points): 14 s on 16 vCPUs (AMD EPYC).", "Our DFT code, r²SCAN single point with band energies (4 atoms, 196 k-points, bands at 4 k-points): 7 s on 4 vCPUs (AMD EPYC).", "Our DFT code, r²SCAN DFPT Γ-point phonons, permittivity and Born charges with their ground state (4 atoms, 196 k-points, further k-points of its own for the field's response): 57 s on 4 vCPUs (AMD EPYC).", "pydefect, finite-size charge corrections, 28 runs: 2 to 3 s each on 4 vCPUs, summing to 61 s.", "Its runs, timed or not, include those on the perfect crystal, and the semilocal search for the defect's structures."]}}